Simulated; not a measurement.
{"formula": "CsTl2NpCl6", "space_group": "P2_1/c", "property": "orbital make-up of the electronic states", "method": {"name": "r²SCAN+U (U = 1 eV on Np), with Löwdin's projections of the states", "program": "dft", "known_error": "We haven't tested it with a U on an f shell, and without a U another choice of orbitals often changes a share by 10 to 60% of itself, and typically moves a centre by 0.1 eV, or by 0.3 for an early metal's d and 0.7 for a metal's p."}, "notes": ["The DFT code projects the states on free atoms' orbitals, made orthogonal by Löwdin's method, and our own script averages over energy, so counts and shares are approximate.", "A shell's centre is the mean energy of the middle 80% of its filled states, over all its element's atoms, and its marks are the means around their 10% and 90% points. Its count includes its share of the bonds, so a formally empty shell has one too.", "Energies are from the valence-band top, and states are counted down to −12 eV, or −17 for Cs 5p, Tl 6s, Tl 6p, Np 6d and Cl 3p. A shell may have gaps between its marks, so its centre is a mean and needn't be a level. Weight in a distant band can pull a mark far out, and the centre too.", "The U lowers the filled states of the shell that it acts on and raises the empty ones, so these figures depend on its size.", "In reality the 5f states of Np are much changed by spin–orbit coupling and by correlation, which are left out, so their figures are only a rough guide.", "The shares of the highest filled and the lowest empty state are means over any states that are degenerate with them. Those within 0.3 eV can differ, since a flatter band nearby can outweigh that state.", "The rest of the states lies in shells that aren't named, such as most elements' outer s, or in no orbital, as between the atoms. Most metals' empty p shells aren't projected on, so their neighbours' counts and shares take in part of that weight.", "The empty d shell of Cs isn't projected on, so the other atoms' shares take in part of that weight.", "The d shell of Np is wide enough to take in part of the neighbours' states, so its weight in the filled states can be too high.", "These states are calculated without spin–orbit coupling, which would split Cs 5p and Tl 6p.", "The remaining notes are on the crystal's structure and ground state.", "The ground state's moments on neptunium are the spins alone, without the orbital moments that spin–orbit coupling brings. The real moments on neptunium, and their order, may be quite different, or they may vanish.", "With spin–orbit coupling a gap in r²SCAN+U is usually too narrow, so it needn't be nearer the real one than the gap without.", "r²SCAN+U can choose the wrong magnetic order, or give one to a crystal that really has none."], "caution": "The crystal's structure or ground state is in some doubt; see the notes after the results.", "structure": {"cell": {"a": 7.594, "b": 8.715, "c": 12.824, "beta": 122.11}, "sites": [["Cs", "2a", 0, 0, 0], ["Tl", "4e", 0.2051, 0.0553, 0.726], ["Np", "2d", 0.5, 0, 0.5], ["Cl", "4e", 0.1581, 0.1497, 0.4722], ["Cl", "4e", 0.2323, 0.7447, 0.8857], ["Cl", "4e", 0.4344, 0.111, 0.2805]], "relaxed_in": "r²SCAN+U (U = 1 eV on Np)", "starting_structure": "a calculated one from the Alexandria database"}, "values": {"filled_shells": {"Cs 5p": {"electrons_per_atom": 6.0, "centre_eV": -8.16, "lower_mark_eV": -8.2, "upper_mark_eV": -8.1}, "Tl 6s": {"electrons_per_atom": 1.9, "centre_eV": -4.44, "lower_mark_eV": -5.7, "upper_mark_eV": -1.9}, "Tl 6p": {"electrons_per_atom": 0.7, "centre_eV": null, "lower_mark_eV": null, "upper_mark_eV": -2.6}, "Np 6d": {"electrons_per_atom": 1.6, "centre_eV": null, "lower_mark_eV": null, "upper_mark_eV": -2.9}, "Np 5f": {"electrons_per_atom": 4.2, "centre_eV": -0.25, "lower_mark_eV": -1.9, "upper_mark_eV": 0.0}, "Cl 3p": {"electrons_per_atom": 5.5, "centre_eV": -3.09, "lower_mark_eV": -4.2, "upper_mark_eV": -2.3}}, "shares_within_0.3_eV_of_the_valence_band_top_percent": {"Np 5f": 91, "Cl 3p": 8, "the rest": 1}, "shares_within_0.3_eV_of_the_conduction_band_bottom_percent": {"Np 5f": 88, "Tl 6p": 6, "Cl 3p": 3, "Np 6d": 1, "the rest": 3}, "shares_of_the_highest_filled_state_percent": {"Np 5f": 88, "Cl 3p": 11, "the rest": 1}, "shares_of_the_lowest_empty_state_percent": {"Np 5f": 85, "Tl 6p": 11, "Np 6d": 1, "Cl 3p": 1, "the rest": 3}, "other_spins_edge_below_the_valence_band_top_eV": 1.53, "other_spins_edge_above_the_conduction_band_bottom_eV": 0.21, "top_and_bottom_have_opposite_spins": false}, "ground_state": {"method": "r²SCAN+U", "program": "dft", "energy_above_hull_meV_per_atom": 33, "magnetic_order": "ferromagnetic", "kind_of_order_is_decided_in_this_method": false}, "notes_on_the_results": {"notes": ["Part of Tl 6p lies far down, among the s bands, which pull its lower mark down to −15.2 eV, and can pull its centre too, which comes out at −5.28 eV, so neither is given as a value.", "Part of Np 6d lies far down, among the s bands, which pull its lower mark down to −15.4 eV, and can pull its centre too, which comes out at −5.71 eV, so neither is given as a value.", "The highest energy at which Cs 5p holds most of the states is −8.12 eV, and the next band begins 2.35 eV above that.", "The remaining notes are on the crystal's structure and ground state.", "The magnetic order is undecided, since the lowest states are too close to rank with confidence. The spins lie 7.6 Å or more apart and hardly couple, so they would be paramagnetic at all but the lowest temperatures.", "The electrons with a U may settle in several states, and this is the lowest that a search found in this cell."]}, "run_times": {"this_property": ["r²SCAN+U single point with density of states (20 atoms, 36 k-points, 280-point k-mesh for the density of states, spin-polarised): 2.4 min on 16 vCPUs (Intel Xeon)."]}}